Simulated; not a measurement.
{"formula": "Nb2NiCu", "space_group": "P4/mmm", "property": "relaxed structure and formation energy", "method": {"name": "r²SCAN", "program": "dft", "known_error": "On alloys and other crystals with few anions or none in our tests, it missed measured formation enthalpies by 0.05 eV per atom and volumes by 1.5% on average. Its competing phases and elements may have used any of our builds. Put on one zero, their energies agreed within 0.13 meV per atom in nine of ten, but about one magnetic run in fifty ended in another state."}, "notes": ["A learned potential took the relaxation's first steps, and DFT finished it. No distortion of lower symmetry was looked for, except any that an order of spins or orbitals brings, so the crystal may be unstable against one.", "The hull is built from a list of measured and predicted phases of these elements, in the same method. Most of those were relaxed by a learned potential and then loosely by DFT, which in a few left the potential's cell as it was.", "In our tests the cohesive energies of 22 transition metals missed by 0.4 eV per atom on average, and a compound carries its elements' errors in proportion.", "The states at the Fermi level are averaged over about 0.1 eV.", "The formation energy is relative to bcc Nb, ferromagnetic fcc Ni and fcc Cu.", "Our list of phases has no other structure of this formula, so none was compared."], "values": {"formation_energy_eV_per_atom": -0.019, "energy_above_hull_meV_per_atom": 108, "cohesive_energy_eV_per_atom": 5.37, "band_gap_eV": 0.0, "states_at_fermi_level_per_eV_per_atom": 0.76, "unenhanced_sommerfeld_coefficient_mJ_per_K2_per_mol_of_atoms": 1.8, "density_g_per_cm3": 8.89, "volume_Å3_per_atom": 14.38, "magnetic_order": "none", "dimensions_of_bonding": 3, "is_polar": false, "nearest_neighbours_Å": {"Nb–Nb": 2.73, "Ni–Cu": 2.73}, "neighbours": {"Nb": "4 Nb at 2.73 Å, 4 Ni at 2.73 Å and 4 Cu at 2.73 Å [cuboctahedron]", "Ni": "4 Cu at 2.73 Å and 8 Nb at 2.73 Å [cuboctahedron]", "Cu": "4 Ni at 2.73 Å and 8 Nb at 2.73 Å [cuboctahedron]"}, "shortest_distances_of_other_pairs_Å": {"Ni–Ni": 3.85, "Cu–Cu": 3.85}, "lowest_mixture_of_other_formulas": [{"formula": "Nb2Ni", "space_group": "I4/mcm", "share_of_atoms": 0.75, "formation_energy_eV_per_atom": -0.169, "structure_is_by_analogy": true}, {"formula": "Cu", "share_of_atoms": 0.25}], "energy_above_that_mixture_meV_per_atom": 108}, "structure": {"cell": {"a": 3.854, "c": 3.873}, "sites": [["Nb", "2e", 0, 0.5, 0.5], ["Ni", "1a", 0, 0, 0], ["Cu", "1c", 0.5, 0.5, 0]], "relaxed_in": "r²SCAN", "before_relaxation": {"source": "a calculated one from the Alexandria database", "space_group": "P4/mmm", "cell": {"a": 3.896, "c": 3.899}, "sites": [["Nb", "2e", 0, 0.5, 0.5], ["Ni", "1a", 0, 0, 0], ["Cu", "1c", 0.5, 0.5, 0]]}}, "notes_on_the_results": {"notes": ["No lower state came from starting with parallel or opposed spins."]}, "run_times": {"relaxation_and_ground_state": ["The learned potential PET-OMat, first guess at the structure, which DFT may not use (4 atoms): 8 s on 4 vCPUs (Intel Xeon).", "r²SCAN single point, 16 runs: from 4 s (4 atoms, 600 k-points, light settings) to 19 s (8 atoms, 300 k-points, spin-polarised, light settings) on 4 vCPUs, summing to 2.5 min.", "r²SCAN relaxation (4 atoms, 640 k-points, 6 steps): 11 s on 4 vCPUs (AMD EPYC).", "r²SCAN relaxation (4 atoms, 3,456 k-points, 5 steps): 13 s on 16 vCPUs (AMD EPYC).", "r²SCAN single point with band energies (4 atoms, 686 k-points, bands at 333 k-points): 8 s on 4 vCPUs (AMD EPYC).", "Together these used 15 vCPU-minutes."]}}